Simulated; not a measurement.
{"formula": "CaZn3", "space_group": "Pnma", "property": "Bader charges", "method": {"name": "r²SCAN, with Bader's analysis of the density", "program": "our DFT code", "known_error": "In our tests on over 100 crystals, our DFT code's and VASP's mean charges of an element differed by 0.01 e in the median, and by about 0.3 e at most, in perchlorates, where our DFT code's match a calculation with all the electrons."}, "notes": ["Sites are numbered by element in the order of the structure's list, and are given only where an element's atoms differ by 0.05 e or more.", "A Bader charge is not an oxidation state: in a salt it's usually smaller, and in an alloy it also counts how the atoms share the space.", "Our own script averages the atoms' charges, and gives any maximum of the density on a bond between two like atoms of a non-metal or metalloid to those atoms.", "Electrons between the atoms, as in an electride, count as an atom's unless the density has a maximum there."], "caution": "The crystal's structure or ground state is in some doubt; see the notes after the results.", "values": {"mean_charges_e": {"Ca": 1.35, "Zn": -0.45}, "charges_of_unlike_sites_e": {"Zn1": -0.49, "Zn2": -0.49, "Zn3": -0.37}, "mean_basin_volumes_Å3": {"Ca": 13.9, "Zn": 20.4}}, "structure": {"cell": {"a": 6.822, "b": 4.409, "c": 9.998}, "sites": [["Ca", "4c", 0.2167, 0.25, 0.1671], ["Zn", "4c", 0.0922, 0.25, 0.857], ["Zn", "4c", 0.2754, 0.25, 0.4597], ["Zn", "4c", 0.4631, 0.25, 0.8998]], "relaxed_in": "r²SCAN", "starting_structure": "a calculated one from the Alexandria database"}, "ground_state": {"method": "r²SCAN", "program": "our DFT code", "energy_above_hull_meV_per_atom": 25, "magnetic_order": "none"}, "notes_on_the_results": {"notes": ["The remaining notes are on the crystal's structure and ground state.", "Learned potentials relaxed some other structures of this formula and put them higher, and DFT didn't calculate them, so one may still be lower."]}, "run_times": {"this_property": ["Our DFT code, r²SCAN single point with Bader charges (16 atoms, 288 k-points): 21 s on 16 vCPUs (AMD EPYC)."]}}